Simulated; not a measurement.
{"material": "A free film of zinc blende (F-43m) GaN with (110) faces, 11 layers of cations thick, at its crystal's own lattice, bare", "series": ["A free film of zinc blende (F-43m) GaN with (110) faces, at its crystal's own lattice, bare. What changes is the thickness.", "A free film of a compound in the phase zinc blende (F-43m) with (110) faces, 11 layers of cations thick, at its crystal's own lattice, bare. What changes is the compound."], "method": "Plane-wave PAW DFT in VASP 6.6.1, with static nuclei and a 600 eV cutoff, on a neutral periodic film of Ga11N11 with 14 Å of vacuum and a dipole correction. It was cut from the crystal's r²SCAN+rVV10 structure (indexed on a cell of 4.501, 4.501 and 4.501 Å at 90.0°, 90.0° and 90.0°), with a face of 3.183 × 4.501 Å at 90.0°. Energies are on a 5×2 k-mesh that is shifted off Γ. Levels are on a 6×4 one with Γ, which can miss a band's edge, and so are HSE06's energies, as differences from r²SCAN+rVV10's. One-shot HSE06 is HSE06's energy and levels on r²SCAN+rVV10's orbitals, without self-consistency. There is no vibrational energy, substrate or electrode. The learned potential PET-MAD, with an electrostatic term of ours, relaxed 134 arrangements of a face on 1 cut between the layers of cations, with the inside held, and then 10 whole films. With its steps, r²SCAN+rVV10 relaxed 1 structure. No larger cell was searched, and no other phase unless the film fell into it. Every atom was free, with no symmetry. The other functionals' values are single points on that structure and on its crystal's. By our own marks, a film keeps its phase if at most a twentieth of its middle layers' bonds break, as few are new, and as vectors they lie within 0.35 Å of the crystal's on average. A bond that moves by over 1.2 Å counts as broken.", "known_errors": ["r²SCAN+rVV10's bare surface energies, as means over Wulff shapes, against 17 measured on oxides, nearly all by calorimetry on powders: 28% off on average (our mark is 25%), and 7 are too large in size; the changes between them are 79% off (mark 50%), and 37 of 49 go the right way. This missed our marks. The measurements disagree too: monoclinic ZrO2 has 3.45 J/m² by its heat of solution (Radha et al., 2009), and 1.93 by that of adsorbing water (Drazin and Castro, 2015).", "r²SCAN+rVV10's shifts of the outer atoms, against 18 from diffraction on TiO2, Al2O3, MgO and ZnO: 64% off on average (our mark is 40%), and 12 are too large in size; 16 of 18 have the right sign. This missed our marks.", "The crystals' ionisation energies in HSE06, one-shot or self-consistent, against 9 from photoemission on oxides and GaN: 7% off on average (our mark is 10%), and 3 are too large in size; the changes between them are 71% off (mark 50%), and 24 of 27 go the right way. This missed our marks.", "A search with twice the effort, from another seed, found a lower form, by over 0.02 J/m², in 0 of 40 bare films that keep their phase. The largest gain was 0.00 J/m², or 0% of their mean surface energy.", "The records give the forms so found, but a film with no such start may have missed as much.", "In PBEsol, Quantum ESPRESSO's energies for each area differ from VASP's by 1.1% on average, in 82 of our bare films.", "On average over the 22 of our bare GaN films that had both, one-shot HSE06 differs from self-consistent HSE06 by 0.2% in the energy for each area, +0.15 eV (+2.4%) in the ionisation energy and -0.00 eV (-0.1%) in the gap."], "thickness_at_the_crystal's_density_nm": 1.75, "r²SCAN+rVV10_phase": "Of the 20 bonds that its middle has as cut, it has broken 0, and it has made 0 new. As vectors they lie 0.01 Å from the crystal's. The coordination there is 4.0. So it keeps its phase.", "energies": {"about": "The film's energy over that of its crystal, for the area of its two faces, so it's their mean.", "surface_energy_J_per_m2": {"r²SCAN+rVV10": 2.259, "r²SCAN": 2.029, "PBEsol": 1.937, "LDA": 2.12, "one-shot HSE06": 1.938, "spread_as_percent_of_the_main_value": 14}, "the_compound's_usual_phase": "wurtzite (P6₃mc)", "the_film's_energy_over_that_phase's_crystal_meV_per_cation": {"r²SCAN+rVV10": 380.7, "r²SCAN": 343.6, "PBEsol": 326.8, "LDA": 356.1, "one-shot HSE06": 332.9}, "its_own_crystal's_part_of_that_meV_per_cation": {"r²SCAN+rVV10": 13.6, "r²SCAN": 13.8, "PBEsol": 11.9, "LDA": 11.4, "one-shot HSE06": 17.9}}, "r²SCAN+rVV10_stress": {"about": "The film's stress beyond its crystal's, as the mean of its two faces. It's positive where a face would shrink, and x is along the cell's first axis.", "surface_stress_N_per_m": {"xx": -1.04, "yy": -0.15, "xy": 0.01}}, "levels_eV": {"the_top's_vacuum_over_the_bottom's": {"r²SCAN+rVV10": 0.0, "r²SCAN": 0.0, "PBEsol": 0.0, "LDA": 0.0}, "about_the_edges": "Against the vacuum beside each face. The film's own edges are its last filled and first empty levels, wherever in the film they lie. The crystal's edges are those of the bulk, placed by the mean potential at the middle layers' cations, so they leave out surface states and confinement.", "the_film's_own_edges": {"r²SCAN+rVV10": {"top": {"ionisation_energy": 5.98, "electron_affinity": 4.08}, "bottom": {"ionisation_energy": 5.98, "electron_affinity": 4.08}, "gap": 1.9}, "one-shot HSE06": {"top": {"ionisation_energy": 6.56, "electron_affinity": 3.78}, "bottom": {"ionisation_energy": 6.56, "electron_affinity": 3.78}, "gap": 2.78}}, "the_crystal's_edges": {"r²SCAN+rVV10": {"top": {"ionisation_energy": 6.15, "electron_affinity": 4.04}, "bottom": {"ionisation_energy": 6.15, "electron_affinity": 4.04}, "gap": 2.1}, "one-shot HSE06": {"top": {"ionisation_energy": 6.69, "electron_affinity": 3.73}, "bottom": {"ionisation_energy": 6.69, "electron_affinity": 3.73}, "gap": 2.96}}}, "r²SCAN+rVV10_structure": {"about": "Coordinations are Hoppe's effective ones, with their weighted bond lengths. An anion's charge is Bader's, with its hydrogens'. A face's anions are those down to 1.2 Å under its outer layer of cations.", "space_group_within_0.05_A": "Pmm2", "its_cut_leaves_two_like_faces": true, "the_crystal": {"coordination": 4.0, "bond_A": 1.949, "bader_charge_e": 1.61, "anions": ["1 N on 4 cations at 1.95 Å, -1.61 e"]}, "layers_of_cations_from_the_top": {"coordination": [3.0, 4.0, 4.0, 4.0, 4.0, 4.0, 4.0, 4.0, 4.0, 4.0, 3.0], "bond_A": [1.868, 1.949, 1.954, 1.948, 1.948, 1.948, 1.948, 1.948, 1.954, 1.949, 1.868], "bader_charge_e": [1.52, 1.6, 1.6, 1.61, 1.61, 1.61, 1.61, 1.61, 1.6, 1.6, 1.52]}, "spacings_between_them_A": [1.339, 1.654, 1.57, 1.596, 1.588, 1.589, 1.596, 1.57, 1.654, 1.339], "their_changes_from_the_crystal's_percent": [-15.9, 3.9, -1.4, 0.3, -0.2, -0.2, 0.3, -1.3, 3.9, -15.9], "each_face's_anions_and_any_foreign_ones_inside": {"top": ["1 N on 3 cations at 1.88 Å, -1.52 e"], "bottom": ["1 N on 3 cations at 1.88 Å, -1.52 e"]}, "cell_A": [[3.183, 0.0, 0.0], [0.0, 4.501, 0.0], [0.0, 0.0, 30.0]], "fractional_positions": {"N": "0.5000 0.7491 0.7659; 0.9999 0.2506 0.7123; 0.4999 0.7465 0.6591; 0.9999 0.2481 0.6059; 0.4999 0.7474 0.5530; 0.0000 0.2475 0.5000; 0.5000 0.7474 0.4470; 0.0001 0.2481 0.3941; 0.5002 0.7465 0.3409; 0.0003 0.2507 0.2877; 0.5004 0.7493 0.2341", "Ga": "0.0000 0.9501 0.7582; 0.5000 0.4957 0.7136; 0.0000 0.9966 0.6585; 0.4999 0.4981 0.6062; 0.9999 0.9971 0.5529; 0.5000 0.4973 0.5000; 0.0001 0.9971 0.4471; 0.5001 0.4981 0.3938; 0.0002 0.9967 0.3415; 0.5003 0.4958 0.2864; 0.0004 0.9503 0.2418"}}, "run_times": ["a crystal's r²SCAN+rVV10 relaxation in VASP, with steps from PET-MAD, 2 runs (2 to 4 atoms): 209 to 391 s each on 8 vCPUs (AMD EPYC).", "a search of the faces with the learned potential PET-MAD, 2 runs (22 atoms): 90 to 91 s each on 16 vCPUs (Intel Xeon).", "a film's r²SCAN+rVV10 relaxation in VASP, with steps from PET-MAD (22 atoms): 372 s on 16 vCPUs (Intel Xeon).", "a film's single points in VASP, in r²SCAN+rVV10, r²SCAN, PBEsol and the LDA, with Bader's charges by critic2 (22 atoms): 334 s on 16 vCPUs (AMD EPYC).", "a film's one-shot HSE06 single point in VASP, after one in r²SCAN+rVV10 (22 atoms): 687 s on 16 vCPUs (AMD EPYC).", "a crystal's single points in VASP, in r²SCAN+rVV10, r²SCAN, PBEsol and the LDA, with Bader's charges by critic2, 3 runs (2 to 4 atoms): 138 to 286 s each on 8 vCPUs (AMD EPYC, Intel Xeon).", "a crystal's one-shot HSE06 single point in VASP, after one in r²SCAN+rVV10, 3 runs (2 to 4 atoms): 190 to 320 s each on 8 vCPUs (AMD EPYC, Intel Xeon)."]}